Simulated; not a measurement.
{"formula": "Ni2Ir", "space_group": "Pnma", "property": "relaxed structure and formation energy", "method": {"name": "r²SCAN", "program": "dft", "known_error": "On magnetic metals in our tests, it missed measured formation enthalpies by 0.08 eV per atom and volumes by 2% on average. Its competing phases and elements may have used any of our builds. Put on one zero, their energies agreed within 0.13 meV per atom in nine of ten, but about one magnetic run in fifty ended in another state."}, "notes": ["A learned potential took the relaxation's first steps, and DFT finished it. No distortion of lower symmetry was looked for, except any that an order of spins or orbitals brings, so the crystal may be unstable against one.", "The values with spin–orbit coupling rest on a further run, with no atom moved and the spins started along c. All the others leave it out.", "The hull is built from a list of measured and predicted phases of these elements, in the same method. Most of those were relaxed by a learned potential and then loosely by DFT, which in a few left the potential's cell as it was.", "In our tests the cohesive energies of 22 transition metals missed by 0.4 eV per atom on average, and a compound carries its elements' errors in proportion.", "The states at the Fermi level are averaged over about 0.1 eV.", "A label such as Ni1 counts that element's sites, in the structure's order.", "The formation energy is relative to ferromagnetic fcc Ni and fcc Ir.", "The magnetic orders were compared without spin–orbit coupling, which is strong on Ir, and can change which is lowest.", "r²SCAN can give a metal moments that are too large, or that the real one lacks, and can choose the wrong order."], "structure": {"cell": {"a": 5.139, "b": 3.63, "c": 7.708}, "sites": [["Ni", "4c", 0.1241, 0.25, 0.249], ["Ni", "4c", 0.1221, 0.25, 0.5842], ["Ir", "4c", 0.1309, 0.25, 0.9155]], "relaxed_in": "r²SCAN", "before_relaxation": {"source": "a calculated one from the Alexandria database", "space_group": "Pnma", "cell": {"a": 5.171, "b": 3.667, "c": 7.739}, "sites": [["Ni", "4c", 0.1221, 0.25, 0.2495], ["Ni", "4c", 0.1228, 0.25, 0.5845], ["Ir", "4c", 0.1298, 0.25, 0.916]]}}, "values": {"formation_energy_eV_per_atom": 0.034, "energy_above_hull_meV_per_atom": 48, "cohesive_energy_eV_per_atom": 5.44, "band_gap_eV": 0.0, "states_at_fermi_level_per_eV_per_atom": 1.15, "unenhanced_sommerfeld_coefficient_mJ_per_K2_per_mol_of_atoms": 2.72, "density_g_per_cm3": 14.3, "volume_Å3_per_atom": 11.98, "magnetic_order": "ferromagnetic", "kind_of_order_is_decided_in_this_method": true, "net_moment_μB_per_formula_unit": 2.39, "formation_energy_with_spin_orbit_eV_per_atom": 0.024, "band_gap_with_spin_orbit_eV": 0.0, "states_at_fermi_level_with_spin_orbit_per_eV_per_atom": 1.19, "dimensions_of_bonding": 3, "is_polar": false, "nearest_neighbours_Å": {"Ni–Ir": 2.52}, "neighbours": {"Ni1": "5 Ir (2 at 2.55 and 3 at 2.57 Å) and 7 Ni (2 at 2.56, 4 at 2.57 and 1 at 2.58 Å) [cuboctahedron]", "Ni2": "5 Ir at 2.52 to 2.61 Å and 7 Ni (4 at 2.56, 2 at 2.57 and 1 at 2.58 Å) [cuboctahedron]", "Ir": "10 Ni at 2.52 to 2.61 Å and 2 Ir at 2.61 Å [cuboctahedron]"}, "lowest_mixture_of_other_formulas": [{"formula": "NiIr", "space_group": "I4_1/amd", "share_of_atoms": 0.667, "formation_energy_eV_per_atom": -0.021, "structure_is_from": "Alexandria"}, {"formula": "Ni", "share_of_atoms": 0.333}], "energy_above_that_mixture_meV_per_atom": 48}, "notes_on_the_results": {"notes": ["Another structure of this formula, one from Alexandria in space group Cmcm, lies 1 meV per atom below the crystal, which counts as a tie, and has nearly the same volume."]}, "run_times": {"relaxation_and_ground_state": ["The learned potential PET-OMat, first guess at the structure, which DFT may not use (12 atoms): 7 s on 4 vCPUs (Intel Xeon).", "r²SCAN single point, 2 runs (12 atoms): 16 s (320 k-points, light settings) and 24 s (105 k-points, spin-polarised) on 4 vCPUs (Intel Xeon).", "r²SCAN single point, 30 runs (spin-polarised): from 13 s (12 atoms, 320 k-points, light settings) to 2.8 min (24 atoms, 160 k-points, light settings) on 16 vCPUs (Intel Xeon), summing to 24 min.", "r²SCAN relaxation, 3 runs (spin-polarised): from 21 s (12 atoms, 280 k-points, 5 steps) to 67 s (12 atoms, 280 k-points, 6 steps) on 16 vCPUs (Intel Xeon), summing to 2.4 min.", "r²SCAN single point, 6 runs (12 atoms, 320 k-points, spin-polarised, light settings): 54 s to 7.6 min each on 16 vCPUs (Intel Xeon), summing to 23 min.", "r²SCAN relaxation (12 atoms, 280 k-points, spin-polarised, 8 steps): 9.7 min on 16 vCPUs (Intel Xeon).", "r²SCAN single point with band energies (12 atoms, 630 k-points, bands at 275 k-points, spin-polarised): 37 s on 16 vCPUs (Intel Xeon).", "r²SCAN single point with density of states (12 atoms, 128 k-points, 1,024-point k-mesh for the density of states, spin-polarised): 28 s on 16 vCPUs (Intel Xeon).", "r²SCAN+SOC single point with density of states (12 atoms, 128 k-points, 1,024-point k-mesh for the density of states): 2.8 min on 16 vCPUs (Intel Xeon).", "Together these used 17 vCPU-hours."]}}